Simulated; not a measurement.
{"formula": "MnIrCuGa", "space_group": "F-43m", "property": "orbital make-up of the electronic states", "method": {"name": "r²SCAN, with Löwdin's projections of the states", "program": "our DFT code", "known_error": "In our tests on 61 crystals, our DFT code and VASP agreed within 0.05 eV on a centre and 1 point on a share nine times in ten, but another choice of orbitals often changes a share by 10 to 60% of itself, and typically moves a centre by 0.1 eV, or by 0.3 for an early metal's d and 0.7 for a metal's p."}, "notes": ["Our DFT code projects the states on free atoms' orbitals, made orthogonal by Löwdin's method, and our own script averages over energy, so counts and shares are approximate.", "A shell's centre is the mean energy of the middle 80% of its filled states, over all its element's atoms, and its marks are the means around their 10% and 90% points. Its count includes its share of the bonds, so a formally empty shell has one too.", "Energies are from the Fermi level, and states are counted down to −12 eV, or −17 for Ga 4s and Ga 4p. A shell may have gaps between its marks, so its centre is a mean and needn't be a level. Weight in a distant band can pull a mark far out, and the centre too.", "Densities of states are of both spins, and are converged to about 5%, except beside narrow peaks and in dips. Those at the Fermi level are averaged over about 0.1 eV, so beside a steep edge they take in its tail.", "The rest of the states lies in shells that aren't named, such as most elements' outer s, or in no orbital, as between the atoms. Most metals' empty p shells aren't projected on, so their neighbours' counts and shares take in part of that weight.", "These states are calculated without spin–orbit coupling, which would split Ir 5d.", "The remaining notes are on the crystal's structure and ground state.", "r²SCAN can give a metal moments that are too large, or that the real one lacks, and can choose the wrong order."], "caution": "The crystal's structure or ground state is in some doubt; see the notes after the results.", "values": {"filled_shells": {"Mn 3d": {"electrons_per_atom": 5.6, "centre_eV": -3.05, "lower_mark_eV": -5.0, "upper_mark_eV": -1.2}, "Ir 5d": {"electrons_per_atom": 8.2, "centre_eV": -3.15, "lower_mark_eV": -5.4, "upper_mark_eV": -1.1}, "Cu 3d": {"electrons_per_atom": 9.7, "centre_eV": -3.4, "lower_mark_eV": -4.6, "upper_mark_eV": -2.1}, "Ga 4s": {"electrons_per_atom": 1.2, "centre_eV": -7.76, "lower_mark_eV": -9.8, "upper_mark_eV": -2.6}, "Ga 4p": {"electrons_per_atom": 2.7, "centre_eV": -4.29, "lower_mark_eV": -7.0, "upper_mark_eV": -0.9}}, "states_at_the_fermi_level_per_eV_per_atom": 0.31, "mean_states_per_eV_per_atom_in_ranges_from_the_fermi_level": {"−1.5 to 0 eV": 0.58, "−0.3 to 0 eV": 0.37, "0 to 0.3 eV": 0.3, "0 to 1.5 eV": 0.43}, "shares_at_the_fermi_level_percent": {"Ir 5d": 29, "Mn 3d": 24, "Ga 4p": 23, "Cu 3d": 8, "Ga 4s": 3, "the rest": 13}, "states_at_the_fermi_level_per_eV_per_atom_of_its_element": {"Mn 3d": 0.3, "Ir 5d": 0.36, "Cu 3d": 0.096, "Ga 4s": 0.032, "Ga 4p": 0.29}}, "structure": {"cell": {"a": 6.006}, "sites": [["Mn", "4a", 0, 0, 0], ["Ir", "4c", 0.25, 0.25, 0.25], ["Cu", "4d", 0.75, 0.75, 0.75], ["Ga", "4b", 0.5, 0.5, 0.5]], "relaxed_in": "r²SCAN", "starting_structure": "a calculated one from the Open Quantum Materials Database"}, "ground_state": {"method": "r²SCAN", "program": "our DFT code", "energy_above_hull_meV_per_atom": 17, "magnetic_order": "antiferromagnetic"}, "notes_on_the_results": {"notes": ["Within 1.5 eV of the Fermi level the density of states, per eV and atom and averaged over about 0.1 eV, is highest (1.26) at −1.30 eV. It stays above half of that from −1.48 to −1.07 eV. Within 1.5 eV of the Fermi level it is lowest (0.24) at the upper end of that range.", "The remaining notes are on the crystal's structure and ground state.", "In its magnetic order, a distortion strains the crystal by up to 0.3% and shifts atoms by up to 0.05 Å, which is averaged out in the structure that is given."]}, "run_times": {"this_property": ["Our DFT code, r²SCAN single point with density of states (8 atoms, 10×10×10 k-mesh, 18×18×18 k-mesh for the density of states, spin-polarised): 90 s on 16 vCPUs (AMD EPYC)."]}}